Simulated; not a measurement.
{"formula": "Ca2Cu4AlGe3", "space_group": "P-4m2", "property": "relaxed structure and formation energy", "method": {"name": "r²SCAN", "program": "dft", "known_error": "On alloys and other crystals with few anions or none in our tests, it missed measured formation enthalpies by 0.05 eV per atom and volumes by 1.5% on average. Its competing phases and elements may have used any of our builds. Put on one zero, their energies agreed within 0.13 meV per atom in nine of ten, but about one magnetic run in fifty ended in another state."}, "notes": ["A learned potential took the relaxation's first steps, and DFT finished it. No distortion of lower symmetry was looked for, except any that an order of spins or orbitals brings, so the crystal may be unstable against one.", "The hull is built from a list of measured and predicted phases of these elements, in the same method. Most of those were relaxed by a learned potential and then loosely by DFT, which in a few left the potential's cell as it was.", "In our tests the cohesive energies of 22 transition metals missed by 0.4 eV per atom on average, and a compound carries its elements' errors in proportion.", "The states at the Fermi level are averaged over about 0.1 eV.", "A label such as Cu1 counts that element's sites, in the structure's order.", "The formation energy is relative to fcc Ca, fcc Cu, fcc Al and diamond Ge.", "Our list of phases has no other structure of this formula, so none was compared."], "values": {"formation_energy_eV_per_atom": -0.392, "energy_above_hull_meV_per_atom": 43, "cohesive_energy_eV_per_atom": 3.89, "band_gap_eV": 0.0, "states_at_fermi_level_per_eV_per_atom": 0.36, "unenhanced_sommerfeld_coefficient_mJ_per_K2_per_mol_of_atoms": 0.84, "density_g_per_cm3": 5.62, "volume_Å3_per_atom": 17.1, "magnetic_order": "none", "dimensions_of_bonding": 3, "is_polar": false, "nearest_neighbours_Å": {"Cu–Ge": 2.41, "Cu–Al": 2.48, "Ca–Ge": 3.09}, "neighbours": {"Ca": "6 Ge (4 at 3.09 and 2 at 3.36 Å), 8 Cu (4 at 3.14 and 4 at 3.23 Å) and 2 Al at 3.36 Å [1 more Ge at 3.86 Å]", "Cu1 and Cu2": "4 Ge at 2.44 Å, 4 Cu at 2.87 Å and 4 Ca at 3.23 Å", "Cu3": "3 Ge (1 at 2.41 and 2 at 2.48 Å), 2 Al at 2.48 Å and 4 Ca at 3.14 Å", "Al": "4 Cu at 2.48 Å, 4 Ge at 2.87 Å and 4 Ca at 3.36 Å [distorted cuboctahedron]", "Ge1": "4 Cu at 2.48 Å, 4 Al at 2.87 Å and 4 Ca at 3.36 Å [distorted cuboctahedron]", "Ge2": "5 Cu (1 at 2.41 and 4 at 2.44 Å) and 4 Ca at 3.09 Å"}, "shortest_distances_of_other_pairs_Å": {"Ge–Ge": 3.95}, "lowest_mixture_of_other_formulas": [{"formula": "Ca2CuGe3", "space_group": "Fmmm", "share_of_atoms": 0.6, "formation_energy_eV_per_atom": -0.593, "structure_is_from": "Alexandria"}, {"formula": "Cu3Al", "space_group": "Pmmn", "share_of_atoms": 0.4, "formation_energy_eV_per_atom": -0.199, "structure_is_from": "the Materials Project"}], "energy_above_that_mixture_meV_per_atom": 43}, "structure": {"cell": {"a": 4.062, "c": 10.364}, "sites": [["Ca", "2g", 0, 0.5, 0.2417], ["Cu", "1a", 0, 0, 0], ["Cu", "1b", 0.5, 0.5, 0], ["Cu", "2g", 0, 0.5, 0.637], ["Al", "1c", 0.5, 0.5, 0.5], ["Ge", "1d", 0, 0, 0.5], ["Ge", "2g", 0, 0.5, 0.8693]], "relaxed_in": "r²SCAN", "before_relaxation": {"source": "a calculated one from the Alexandria database", "space_group": "P-4m2", "cell": {"a": 4.112, "c": 10.426}, "sites": [["Ca", "2g", 0, 0.5, 0.2416], ["Cu", "1a", 0, 0, 0], ["Cu", "1b", 0.5, 0.5, 0], ["Cu", "2g", 0, 0.5, 0.6366], ["Al", "1c", 0.5, 0.5, 0.5], ["Ge", "1d", 0, 0, 0.5], ["Ge", "2g", 0, 0.5, 0.8688]]}}, "notes_on_the_results": {"notes": ["No lower state came from starting with parallel spins."]}, "run_times": {"relaxation_and_ground_state": ["The learned potential PET-MAD, first guess at the structure, which DFT may not use (10 atoms): 10 s on 4 vCPUs (AMD EPYC).", "r²SCAN single point, 5 runs (10 atoms): from 17 s (196 k-points, light settings) to 42 s (576 k-points) on 4 vCPUs (Intel Xeon), summing to 2.4 min.", "r²SCAN relaxation, 2 runs (10 atoms): 12 s (576 k-points, 5 steps) and 16 s (256 k-points, 4 steps) on 16 vCPUs.", "r²SCAN single point with band energies (10 atoms, 256 k-points, bands at 148 k-points): 9 s on 16 vCPUs (AMD EPYC).", "Together these used 20 vCPU-minutes."]}}